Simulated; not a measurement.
{"formula": "RbNa2AuO2", "space_group": "Pnnm", "property": "band gap", "method": {"name": "HSE06, without phonons or spin–orbit coupling, but for the values that name the coupling", "program": "dft", "known_error": "In our tests on 150 semiconductors to which it gave 1 to 4 eV, HSE06 missed the measured gap by 0.3 eV on average, and was up to about 1 eV too narrow in ionic ones."}, "notes": ["HSE06's band edges were sought on its k-mesh, at points where the ground state's bands lie at or near their edges, and where its own levels pointed to a narrower gap. So a place that symmetry doesn't fix is usually taken from those bands, and is only rough.", "The change that spin–orbit coupling makes to the gap is from HSE06 made self-consistent with it.", "In our tests on 16 gaps under 4 eV, HSE06 with the coupling was 0.2 eV narrower than measured on average, and it can be 1 eV narrower in an ionic crystal.", "Coordinates of k are in the reciprocal axes of the conventional cell."], "values": {"band_gap_eV": 3.46, "gap_type": "indirect, but nearly direct", "valence_top_at": "zone-boundary point k = (0, 0.5, 0.5)", "conduction_bottom_at": "near k = (0, 0, 0.47)", "least_direct_gap_eV": 3.49, "least_direct_gap_at": "near k = (0, 0, 0.46)", "band_gap_with_spin_orbit_eV": 3.26, "gap_type_with_spin_orbit": "direct, or nearly so", "least_direct_gap_with_spin_orbit_eV": 3.26}, "structure": {"cell": {"a": 5.631, "b": 9.89, "c": 4.046}, "sites": [["Rb", "2a", 0, 0, 0], ["Na", "4g", 0.4334, 0.2267, 0], ["Au", "2c", 0, 0.5, 0], ["O", "4g", 0.2249, 0.658, 0]], "relaxed_in": "r²SCAN", "starting_structure": "a measured one from the Crystallography Open Database"}, "ground_state": {"method": "r²SCAN", "program": "dft", "energy_above_hull_meV_per_atom": 0, "band_gap_eV": 2.59, "band_gap_with_spin_orbit_eV": 2.36, "magnetic_order": "none"}, "run_times": {"this_property": ["HSE06 single point with band energies, 2 runs (12 atoms, bands at 4 k-points): 12 s (16 k-points) and 20 s (48 k-points) on 16 vCPUs (AMD EPYC).", "HSE06+SOC single point with band energies (12 atoms, 16 k-points, bands at 4 k-points): 64 s on 16 vCPUs (AMD EPYC).", "Together these used 26 vCPU-minutes."]}}